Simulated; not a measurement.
{"formula": "Ti3Pd4Sn", "space_group": "Pmma", "property": "electric field gradients and quadrupole couplings", "method": {"name": "r²SCAN", "program": "our DFT code", "known_error": "In our tests on 74 crystals, none a known magnet or with a U, 83 quadrupole couplings lay typically 10% from the measured ones, but small ones can be far off, and in four salts with nearly degenerate d orbitals Fe's Mössbauer splittings were mostly 1.6 to 3 times too large."}, "notes": ["The gradients are for atoms at rest. Vzz is the tensor's principal value of largest size. A coupling is the size of eQVzz/h, for the isotope's tabulated quadrupole moment Q (Stone, IAEA, INDC(NDS)-0833, 2021). A site's number counts its element's sites in the structure's order.", "Spin–orbit coupling is left out, which can move the gradients at and beside Sn. In our tests it moved some heavy elements' by next to nothing, and Bi's in Bi₂Se₃ by over half.", "The remaining notes are on the crystal's structure and ground state.", "r²SCAN can give a metal moments that are too large, or that the real one lacks, and can choose the wrong order."], "caution": "Some of these results are doubtful; see the notes after them.", "values": {"sites": {"Ti1": {"Vzz_1e21_V_per_m2": -1.84, "asymmetry": 0.46, "Vzz_axis": "towards a neighbouring Ti", "isotope": "49Ti", "quadrupole_coupling_size_MHz": 11.0, "highest_NQR_line_MHz": 2.31}, "Ti2": {"Vzz_1e21_V_per_m2": 0.3, "asymmetry": 0.36, "Vzz_axis": "towards a neighbouring Pd", "isotope": "49Ti", "quadrupole_coupling_size_MHz": 1.77, "highest_NQR_line_MHz": 0.373}, "Ti3": {"Vzz_1e21_V_per_m2": -2.67, "asymmetry": 0.55, "Vzz_axis": "along b (towards a neighbouring Ti)", "isotope": "49Ti", "quadrupole_coupling_size_MHz": 15.9, "highest_NQR_line_MHz": 3.31}, "Pd1": {"Vzz_1e21_V_per_m2": 2.17, "asymmetry": 0.13, "isotope": "105Pd", "quadrupole_coupling_size_MHz": 34.6, "highest_NQR_line_MHz": 10.3}, "Pd2": {"Vzz_1e21_V_per_m2": 2.14, "asymmetry": 0.88, "isotope": "105Pd", "quadrupole_coupling_size_MHz": 34.2, "highest_NQR_line_MHz": 9.21}, "Sn": {"Vzz_1e21_V_per_m2": 8.47, "asymmetry": 0.7}}}, "structure": {"cell": {"a": 9.31, "b": 5.734, "c": 4.813}, "sites": [["Ti", "2a", 0, 0, 0], ["Ti", "2e", 0.25, 0, 0.3976], ["Ti", "2f", 0.25, 0.5, 0.4072], ["Pd", "4h", 0, 0.2431, 0.5], ["Pd", "4k", 0.25, 0.2425, 0.8809], ["Sn", "2b", 0, 0.5, 0]], "relaxed_in": "r²SCAN", "starting_structure": "a calculated one from the Alexandria database"}, "ground_state": {"method": "r²SCAN", "program": "our DFT code", "energy_above_hull_meV_per_atom": 89, "magnetic_order": "antiferromagnetic"}, "notes_on_the_results": {"notes": ["The gradient at Pd1 and Pd2 is what is left of large parts that cancel. In our repeats of gradients over 0.3 × 10²¹ V/m² that passed our other checks, our DFT code's and VASP's sizes differed by over a quarter at 3 of 36 sites of Pd and 12 of 55 of Pt.", "At Pd1, Pd2 and Sn, a coarser mesh of k-points may change the gradient by up to a quarter, or by 0.04 × 10²¹ V/m² where it is small.", "The gradients are those of the magnetic state, whose order, uneven filling of the orbitals or slight distortion can give a site a gradient or an asymmetry that the structure's symmetry forbids. Where it makes a site's atoms differ, the largest is given. Vzz runs from −2.11 to +2.14 at Pd2. An NQR line leaves out the hyperfine field of that order, which would split it.", "Where the asymmetry is near 1, Vzz's sign and axis say little.", "The remaining notes are on the crystal's structure and ground state.", "In its magnetic order, a distortion shifts atoms by up to 0.04 Å, which is averaged out in the structure that is given."]}, "run_times": {"this_property": ["Our DFT code, r²SCAN single point with electric field gradients, 2 runs (32 atoms, spin-polarised): 2.8 min (108 k-points) and 5.2 min (192 k-points) on 16 vCPUs (Intel Xeon)."]}}